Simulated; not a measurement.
{"property": "adsorption energy", "adsorbate": "CO2", "adsorbate_name": "carbon dioxide", "adsorbate_formula": "CO2", "surface": "bare Ru(0001)", "series": ["Adsorption of oxidants on bare Ru(0001), changing the oxidant", "Adsorption of CO2 on the close-packed faces of bare metals, changing the metal", "Adsorption of CO2 on the metals, nitrides and oxides that meet in selective deposition, changing the surface", "Adsorption of CO2 on Ru(0001), changing how the surface is ended"], "definition": "The energy of the slab with one adsorbate, less those of the relaxed clean slab and the free adsorbate, so that a negative one means binding. It has no zero-point, thermal or spin–orbit term.", "method": "Plane-wave PAW DFT, with a dipole correction and Gaussian smearing of 0.2 eV, extrapolated to none. r²SCAN+rVV10 relaxed the slabs at a cutoff of 570 eV with a shifted 2×2 mesh, and their energies are single points with a shifted 3×3 mesh. rev-vdW-DF2 and vdW-DF2 each relaxed the lowest structure and its references again, with no search of its own (so a looser form may be lower in it) and with the slab scaled to its own lattice, at 510 eV (570 for vdW-DF2). The free adsorbate is in a box, at Γ with 0.01 eV of smearing. The DFT code's cutoffs are the middle of a smooth edge, and its single points have its search for lower electronic states. The slab's runs have no spin.", "slab": "The slab was cut from the bulk crystal, with 4 atomic layers. The lowest 2 are held at the bulk's places. Its cell has 64 Ru, and one adsorbate on one side, which is 0.99 per nm².", "search": "The learned potential PET-MAD with D3 and another learned potential proposed poses from 208 starts and 24 further moves. DFT took a few steps in 10 trials, and went on to relax 5. The search was for the whole molecule, and didn't look for its reactions, whose products may lie much lower. Starts were put in contact, so a barrier may lie between the gas and a structure here.", "known_errors": "Against 16 measured energies of NH₃ and small organic molecules on Cu, Ag, Au and Pt, r²SCAN+rVV10 failed our check. It missed them by 0.22 eV on average (31% of their mean), always binding too strongly, and changes between like cases by 0.22 eV (42%). The other methods' errors in the energies were 11% in rev-vdW-DF2, 34% in vdW-DF2 and 55% in RPBE (4 cases). Against the RPA on its own structures, on Cu, Ru, Mo and TiN, r²SCAN+rVV10 bound molecules more strongly by 0.42 eV on average (44%, in 38 cases), and atoms and radicals by 0.45 eV (12%, in 17). rev-vdW-DF2 did so by 21% and 13%. In 70 random cases, two searches that were at least as thorough as this one differed by over 0.05 eV in five (by up to 1.2 eV, or about 50%), and in a sixth only one of them found a minimum with the molecule whole. So a lower structure is missed in a few per cent or more. In 25 cases, 1.3 to 2 times the area moved the energy by 0.02 eV on average (1%), and 0.19 at most. On ten metallic faces two more held layers moved CO's and O's energies by 0.06 eV on average (2%), and by 0.13 at most.", "adsorption_energy_eV": {"r²SCAN+rVV10": -0.7, "rev-vdW-DF2": -0.5, "vdW-DF2": 0.13}, "agreement": "The functionals disagree on the sign, which is negative only in r²SCAN+rVV10 and rev-vdW-DF2. They span 0.83 eV, or 119% of r²SCAN+rVV10's value.", "in_r²SCAN+rVV10": {"geometry": {"about": "A bond here is a distance within 0.4 Å of the sum of two covalent radii, or 0.3 Å with H.", "binding": "Its C is bonded to 3 Ru of the surface; 2 of its O are each bonded to 1 Ru of the surface.", "bonds_to_the_surface": {"adsorbate C (which had bonds to 2 O) to surface Ru": {"ang": [2.08, 2.36, 2.36], "bond_index_ICOBI": [0.61, 0.15, 0.15]}, "adsorbate O (which had bonds to 1 C) to surface Ru": {"ang": [2.12, 2.12], "bond_index_ICOBI": [0.33, 0.33]}}, "height_of_its_lowest_C_over_the_outermost_Ru_ang": 1.63, "its_most_changed_bonds_free_and_adsorbed_ang": {"C–O": [[1.16, 1.288], [1.16, 1.288]]}, "angles_free_and_adsorbed_deg": {"at its bonded C": [[180.0], [123.0]]}, "largest_move_in_the_slab_but_for_H_ang": {"Ru": 0.07}, "shortest_distance_to_its_periodic_images_ang": 8.52}, "parts_of_the_energy_eV": {"straining_the_slab": 0.11, "straining_the_adsorbate": 3.3, "joining_the_two_in_those_shapes": -4.11}, "rVV10's_term_within_the_whole_eV": -0.28, "bader_charges_e": {"net_on_the_adsorbate's_atoms": -0.92, "at_its_closest_bonds_before_and_after": {"adsorbate O (which had bonds to 1 C)": [-1.17, -1.11], "adsorbate C (which had bonds to 2 O)": [2.34, 1.29], "surface Ru": [-0.06, 0.1]}}, "dipole_of_the_free_adsorbate_debye": 0.0, "work_function_clean_and_covered_eV": [5.15, 5.51], "d_band_centre_of_the_clean_site_from_the_fermi_level_eV": {"Ru": -1.59}, "vibrations": {"about": "Harmonic and unscaled. The slab is fixed but for atoms bonded to the adsorbate (unless 6.5 or more times as heavy as their partner), so some modes are partly the slab's. The zero-point change is with all of it fixed. The adsorbed list has only modes with over 12% of their kinetic energy on the adsorbate. Modes against the surface are rough, and those under 100 cm⁻¹ aren't listed.", "free_per_cm": [2416, 1361, 668, 668], "adsorbed_per_cm": [1338, 1116, 706, 471, 363, 327, 217, 212, 185, 170, 157, 144], "change_of_zero_point_energy_on_adsorption_eV": -0.02}, "other_relaxed_structures": [{"binding": "Its C is bonded to 3 Ru of the surface; 2 of its O are each bonded to 1 Ru of the surface.", "closest_bonds": ["adsorbate C (which had bonds to 2 O) to surface Ru, 2.08 Å", "adsorbate O (which had bonds to 1 C) to surface Ru, 2.12 Å"], "energy_from_the_same_zero_eV": -0.65}, {"binding": "Its C is bonded to 2 Ru of the surface; 2 of its O are each bonded to 1 Ru of the surface.", "closest_bonds": ["adsorbate C (which had bonds to 2 O) to surface Ru, 2.06 Å", "adsorbate O (which had bonds to 1 C) to surface Ru, 2.19 Å"], "energy_from_the_same_zero_eV": -0.54}, {"binding": "Its C is bonded to 1 Ru of the surface; 1 of its O is bonded to 2 Ru of the surface.", "closest_bonds": ["adsorbate C (which had bonds to 2 O) to surface Ru, 2.06 Å", "adsorbate O (which had bonds to 1 C) to surface Ru, 2.18 Å"], "energy_from_the_same_zero_eV": -0.51}, {"binding": "Its O is near enough to the surface's Ru for a long or partial bond.", "closest_bonds": ["adsorbate O (which had bonds to 1 C) to surface Ru, 2.63 Å"], "energy_from_the_same_zero_eV": -0.28}], "structure": {"about": "In Å, from the slab's nearest atom, with z along the outward normal.", "cell_ang": [[10.788, 0.0, 0.0], [-5.394, 9.343, 0.0], [0.0, 0.0, 23.0]], "adsorbate": ["O -1.00 1.88 1.99", "C -1.18 0.68 1.57", "O -2.13 -0.08 1.99"], "nearest_atoms_of_the_slab": ["Ru 0.00 0.00 0.00", "Ru -1.35 2.39 -0.04", "Ru -2.75 -0.03 -0.04", "Ru -1.38 -2.35 -0.07", "Ru 1.35 2.38 -0.07", "Ru -4.09 -2.34 -0.07", "Ru -0.02 4.71 -0.07", "Ru -1.38 0.79 -2.12", "Ru -4.10 2.37 -0.07", "Ru -2.74 4.71 -0.06", "Ru -5.44 0.02 -0.06"]}}, "as_the_other_functionals_relaxed_it": {"rev-vdW-DF2": {"lattice_longer_by_percent": 0.5, "bond_from_its_C_to_Ru_ang": 2.09}, "vdW-DF2": {"lattice_longer_by_percent": 3.6, "bond_from_its_C_to_Ru_ang": 2.15}}, "orbital_levels_from_the_vacuum_eV": {"about": "An empty level within 1.2 eV of the vacuum is left out.", "r²SCAN+rVV10": {"free_adsorbate": {"highest_filled": -9.39}}}, "runs_below": "They are those on the slab with its adsorbate, and any that ran out of memory. The references' had like inputs, and are left out with their warnings. The first steps were stopped after six on purpose, which the DFT code can call a failure.", "run_times": ["relaxations with a learned potential, and not DFT (67 atoms): 18 s on one shared H100.", "search for poses with the learned potential PET-MAD-S 1.6.0 and D3 (67 atoms): 573 s on 16 vCPUs (AMD EPYC).", "r²SCAN+rVV10 first steps from several poses in the DFT code, 3 runs (67 atoms): 521 to 997 s each on 8 vCPUs (AMD EPYC).", "r²SCAN+rVV10 relaxation, 3 runs (67 atoms): 86 to 194 s each on 8 vCPUs (AMD EPYC).", "r²SCAN+rVV10 forces at displaced structures, for vibrations, in the DFT code (67 atoms): 2,174 s on 8 vCPUs (AMD EPYC).", "r²SCAN+rVV10 single point, 5 runs (67 atoms): 277 to 767 s each on 8 vCPUs (AMD EPYC).", "rev-vdW-DF2 relaxation (67 atoms): 124 s on 8 vCPUs (AMD EPYC).", "rev-vdW-DF2 single point (67 atoms): 101 s on 8 vCPUs (AMD EPYC).", "vdW-DF2 relaxation (67 atoms): 189 s on 8 vCPUs (AMD EPYC).", "vdW-DF2 single point (67 atoms): 190 s on 8 vCPUs (Intel Xeon)."]}